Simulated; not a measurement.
{"formula": "Y2O3", "space_group": "P2_1/m", "property": "band gap under pressure", "method": {"name": "r²SCAN, from cells of slightly less and more volume with the shape and atoms relaxed, at 0 K", "program": "dft", "known_error": "In our tests of r²SCAN on nine mostly stiff crystals without moments, the gap's dE/d ln V was on average 1.0 eV from the measured one and its dE/dP 7 meV per GPa, though a soft crystal's error per GPa can be many times that."}, "notes": ["The remaining notes are on the crystal's structure and ground state.", "The gap in r²SCAN is typically 20 to 30% too narrow, by our tests."], "caution": "The crystal's structure or ground state is in some doubt; see the notes after the results.", "structure": {"cell": {"a": 9.1, "b": 3.384, "c": 9.279, "beta": 106.45}, "sites": [["Y", "2e", 0.0488, 0.25, 0.1845], ["Y", "2e", 0.1666, 0.25, 0.5859], ["Y", "2e", 0.4385, 0.25, 0.3283], ["Y", "2e", 0.6809, 0.25, 0.0134], ["O", "2e", 0.1063, 0.25, 0.9535], ["O", "2e", 0.4065, 0.25, 0.5671], ["O", "2e", 0.4634, 0.25, 0.1004], ["O", "2e", 0.7372, 0.25, 0.7796], ["O", "2e", 0.8087, 0.25, 0.2566], ["O", "2e", 0.9216, 0.25, 0.597]], "relaxed_in": "r²SCAN", "starting_structure": "a calculated one from the Materials Project"}, "values": {"gap_slope_with_pressure_meV_per_GPa": -10.0, "gap_slope_with_log_volume_eV": 1.5, "least_direct_gap_slope_with_log_volume_eV": 1.5, "hydrostatic_bulk_modulus_GPa": 150}, "measured": ["Measured on Y2O3 (Ia-3): bulk modulus 145 GPa.", "Measured on Y2O3 (C-type cubic bixbyite, Ia-3): bulk modulus 147 GPa (powder, high-pressure XRD)."], "ground_state": {"method": "r²SCAN", "program": "dft", "energy_above_hull_meV_per_atom": 78, "band_gap_eV": 3.34, "magnetic_order": "none"}, "notes_on_the_results": {"notes": ["With 2% less and more volume (steps of 0.02 in ln V), and the shape and atoms relaxed, the pressure changes by +3.16 and −2.86 GPa, which is a bulk modulus of 150 GPa. Each 1% of volume changes a by 0.38%, b by 0.37% and c by 0.26%, and the angles too.", "The r²SCAN gap changes by −29 meV when squeezed and by +32 meV when stretched, so dE/d ln V is 1.50 eV and dE/dP is −10.0 meV per GPa.", "The gap stays direct, so the least direct gap has nearly the same slope.", "The remaining notes are on the crystal's structure and ground state.", "The crystal lies 78 meV per atom above another structure of this formula, a measured one (COD 1513300) in space group Ia-3."]}, "run_times": {"this_property": ["r²SCAN relaxation in a fixed cell, 7 runs (20 atoms, 144 k-points): from 24 s (3 steps) to 43 s (4 steps) on 16 vCPUs (Intel Xeon), summing to 3.9 min.", "r²SCAN single point with band energies, 3 runs (20 atoms): from 10 s (36 k-points, bands at 63 k-points) to 18 s (40 k-points, bands at 63 k-points) on 16 vCPUs (Intel Xeon), summing to 38 s.", "Together these used 72 vCPU-minutes."]}}